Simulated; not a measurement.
{"formula": "CuTi2S4", "space_group": "Fd-3m", "property": "optical response and colour of a metal", "method": {"name": "r²SCAN", "program": "dft", "known_error": "In our tests on 21 metals, its reflectance near 633 nm missed the measured one by 4 percentage points in the median, but by 19 to 28 in copper, TiN and AuAl₂, and in an earlier test by 38 in VN."}, "notes": ["The spectrum is that of independent particles, without local fields or spin–orbit coupling. The free electrons' damping isn't calculated, but taken as 0.1 eV. The transitions between bands are smeared by 0.1 eV, and their lifetimes, which would smooth peaks and dips, are left out.", "A reflectance is a flat surface's at normal incidence, and the colour is that of its mirror reflection in daylight. They and ε are means over polarisations. The film is free-standing and has that mean ε, and the sunlight is AM1.5G. The sphere is far smaller than the wavelength, and a value for a range is a mean over photon energy.", "These are the figures of the magnetic order that is given, and can change much with that order. The plasma energy and colour can be far off if the moments are false.", "The lowest plasmon is taken as the first energy at which ε₁ rises through zero with an ε₂ under 2, or under 5 if that zero is sharp. The strongest peak of energy loss can lie far higher. Over 8 eV ε₁ often grazes zero, so the plasmon can be many eV wide, and another zero could have counted. Its energy hasn't been tested against measurement.", "The remaining notes are on the crystal's structure and ground state.", "Without a U, r²SCAN can turn an insulating sulfide or selenide with moments into a metal, as r²SCAN did GaV₄S₈ in our tests, though most such metals had no gap in HSE06 either."], "caution": "The crystal's structure or ground state is in some doubt; see the notes after the results.", "structure": {"origin_choice": 2, "cell": {"a": 9.981}, "sites": [["Cu", "8a", 0.125, 0.125, 0.125], ["Ti", "16d", 0.5, 0.5, 0.5], ["S", "32e", 0.2547, 0.2547, 0.2547]], "relaxed_in": "r²SCAN", "starting_structure": "a measured one from the Crystallography Open Database"}, "values": {"unscreened_plasma_energy_of_free_electrons_eV": 2.33, "lowest_plasmon_eV": 20.59, "interband_onset_eV": null, "reflectance_percent": {"450 nm": 32, "550 nm": 41, "633 nm": 35, "650 nm": 35}, "permittivity_at_633_nm": {"ε1": 7.1, "ε2": 9.4}, "interband_ε2": {"0.5 eV": 9.4, "0.75 eV": 9.1, "1 eV": 8.8, "1.25 eV": 8.8, "1.5 eV": 9.3, "2 eV": 9.3, "3 eV": 6.0, "5 eV": 8.6}, "colour_CIELAB": {"L*": 69, "a*": -7, "b*": 8, "C*": 11}, "sunlight_absorbed_by_an_opaque_piece_percent": 64, "daylight_through_a_10_nm_film_percent": 37, "absorption_of_a_small_sphere_in_water_um2_per_um3": {"400 to 700 nm": 18, "700 to 1350 nm": 6.6}, "mean_interband_ε2_from_800_to_2500_nm": 8.9}, "ground_state": {"method": "r²SCAN", "program": "dft", "energy_above_hull_meV_per_atom": 0, "magnetic_order": "ferromagnetic"}, "notes_on_the_results": {"notes": ["The DFT code found the electrons' ground state again for the spectrum, with its own PAW datasets, at the structure that an earlier build had relaxed. The spectrum's ε₁ includes, at each photon energy, the part from the empty bands above those that are summed, and from the atoms' cores where their datasets allow that.", "The mean ε₁ first rises through zero at 0.68 eV, but with an ε₂ of 11 that is too damped to count as a plasmon. The lowest zero that is sharp, or has little loss, is the plasmon at 20.59 eV.", "Up to 8 eV, the mean ε₂ of the transitions between bands has local peaks of 13 at 2.2 eV and 9.9 at 4.6 eV. It is already over 1 at 0.3 eV, the lowest energy that is looked at, so no onset is given. A clear window, in which it stays under 1 just above the plasmon, is looked for only where the plasmon lies under 5 eV.", "Between 0.5 and 5 eV, a small sphere of it in water absorbs with its most prominent peak at 2.96 eV, where its cross-section for each volume is 27 μm² per μm³ and ε is 2.2 + 6.4i. By 5 eV that cross-section has risen further, to 49. The sphere's plasmon needs ε₁ near −3.5 and a small ε₂.", "The remaining notes are on the crystal's structure and ground state.", "Only estimates put some other structures of this formula higher, so one may still be lower. They rest partly on a stored DFT result in the DFT code's r²SCAN+rVV10, shifted by a fit to the scale of the DFT code's r²SCAN, and partly on a structure that a learned potential relaxed, and DFT didn't.", "DFT often gives a metal weak moments that the real one lacks, so this one's may not be real."]}, "run_times": {"this_property": ["r²SCAN single point with independent-particle optics (14 atoms, 7×7×7 k-mesh, 95 empty bands, k·p interpolation between the k-points, spin-polarised): 21 s on 16 vCPUs (Intel Xeon)."]}}